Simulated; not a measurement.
{"series": "added HX (2.5 per nm², or 3/8 for each (1×1) cell of the unreconstructed face), on Si(100)-(2×1), with one H on each dimer atom", "what_changes": "the halogen X", "about": "These values are gathered from the members' own records, and the series may have further members that aren't given here. A pair of members is compared in the methods that have both. The methods disagree on it if two put it in opposite orders, each by more than any stated margin, and it's otherwise too close to tell if one is within that margin. Signs are counted likewise. A percentage is null where the mean size is within the margin. Agreement between methods doesn't show that they're right.", "quantities": [{"quantity": "the mean energy of HX(g) → HX(surface, split or whole), in eV", "methods_and_checks": ["r²SCAN+rVV10, on the lowest structures that a search on learned potentials and DFT's relaxations found. A mean or a change counts from the starting surface. RPBE, rev-vdW-DF2 and HSE06 are single points on the r²SCAN+rVV10 structures and lattice, and of those only rev-vdW-DF2 has dispersion. The cell keeps the untreated lattice, so a modified layer can be strained. Energies have no zero-point, thermal or spin–orbit terms, and none is a barrier. Against measurements, r²SCAN+rVV10 overbound atoms on metals by a mean 12% of their bonds (28% for halogens), where RPBE erred by 5%, and its shifts of levels were off by 38%. Both missed our marks. No binding energy was checked on a semiconductor."], "members": [{"member": "F", "note": "Back bonds broken in the cell: 3. Added atoms that lie beneath a neighbour: 0. Atoms other than H, N, O, S and halogens that lie over 1.2 Å from the starting places that they best match: 1 Si (up to 4.6 Å; 1 lifted by over 1.5 Å, and at most 2.0). Still whole: 0 of the 3 HF.", "r²SCAN+rVV10": -1.42, "RPBE": -0.96, "rev-vdW-DF2": -1.29, "HSE06": -1.17}, {"member": "Cl", "note": "Back bonds broken in the cell: 4. Added atoms that lie beneath a neighbour: 0. Atoms other than H, N, O, S and halogens that lie over 1.2 Å from the starting places that they best match: 1 Si (up to 5.0 Å; 1 lifted by over 1.5 Å, and at most 2.1). Still whole: 0 of the 3 HCl. New bonds among the surface's own atoms: 1 Si–Si.", "r²SCAN+rVV10": -1.0, "RPBE": -0.54, "rev-vdW-DF2": -0.93, "HSE06": -0.75}], "agreement": {"margin": 0.03, "all methods": {"on_each_member's_sign": {"agree": 2, "disagree": 0}, "on_each_pair's_order": {"agree": 1, "disagree": 0}}, "RPBE against r²SCAN+rVV10": {"on_each_member's_sign": {"agree": 2, "disagree": 0}, "on_each_pair's_order": {"agree": 1, "disagree": 0}, "mean_difference": 0.46, "mean_absolute_difference_as_percent_of_the_mean_size": 38.0, "mean_absolute_difference_in_changes_between_members_as_percent_of_their_mean_size": 0.0}, "rev-vdW-DF2 against r²SCAN+rVV10": {"on_each_member's_sign": {"agree": 2, "disagree": 0}, "on_each_pair's_order": {"agree": 1, "disagree": 0}, "mean_difference": 0.1, "mean_absolute_difference_as_percent_of_the_mean_size": 8.3, "mean_absolute_difference_in_changes_between_members_as_percent_of_their_mean_size": 14.3}, "HSE06 against r²SCAN+rVV10": {"on_each_member's_sign": {"agree": 2, "disagree": 0}, "on_each_pair's_order": {"agree": 1, "disagree": 0}, "mean_difference": 0.25, "mean_absolute_difference_as_percent_of_the_mean_size": 20.7, "mean_absolute_difference_in_changes_between_members_as_percent_of_their_mean_size": 0.0}}}, {"quantity": "the rise of the vacuum level over the slab's inside, in eV", "methods_and_checks": ["r²SCAN+rVV10, on the lowest structures that a search on learned potentials and DFT's relaxations found. A mean or a change counts from the starting surface. RPBE, rev-vdW-DF2 and HSE06 are single points on the r²SCAN+rVV10 structures and lattice, and of those only rev-vdW-DF2 has dispersion. The cell keeps the untreated lattice, so a modified layer can be strained. Energies have no zero-point, thermal or spin–orbit terms, and none is a barrier. Against measurements, r²SCAN+rVV10 overbound atoms on metals by a mean 12% of their bonds (28% for halogens), where RPBE erred by 5%, and its shifts of levels were off by 38%. Both missed our marks. No binding energy was checked on a semiconductor. A rebuilt layer's shift of levels depends on the structure that its search ended in, which all the methods share. In 76 such layers a second search moved it by a mean 22% (0.24 eV) in r²SCAN+rVV10, and by up to 2 eV, with a change of sign. It moved 78 plain overlayers' shifts by a mean 4%, and seven of those by 0.05 to 0.5 eV."], "members": [{"member": "F", "r²SCAN+rVV10": 0.39, "RPBE": 0.37, "rev-vdW-DF2": 0.38, "HSE06": 0.41}, {"member": "Cl", "r²SCAN+rVV10": 0.38, "RPBE": 0.36, "rev-vdW-DF2": 0.36, "HSE06": 0.4}], "agreement": {"margin": 0.03, "all methods": {"on_each_member's_sign": {"agree": 2, "disagree": 0}, "on_each_pair's_order": {"agree": 0, "disagree": 0, "too_close_to_tell": 1}}, "RPBE against r²SCAN+rVV10": {"on_each_member's_sign": {"agree": 2, "disagree": 0}, "on_each_pair's_order": {"agree": 0, "disagree": 0, "too_close_to_tell": 1}, "mean_difference": -0.02, "mean_absolute_difference_as_percent_of_the_mean_size": 5.2, "mean_absolute_difference_in_changes_between_members_as_percent_of_their_mean_size": null}, "rev-vdW-DF2 against r²SCAN+rVV10": {"on_each_member's_sign": {"agree": 2, "disagree": 0}, "on_each_pair's_order": {"agree": 0, "disagree": 0, "too_close_to_tell": 1}, "mean_difference": -0.015, "mean_absolute_difference_as_percent_of_the_mean_size": 3.9, "mean_absolute_difference_in_changes_between_members_as_percent_of_their_mean_size": null}, "HSE06 against r²SCAN+rVV10": {"on_each_member's_sign": {"agree": 2, "disagree": 0}, "on_each_pair's_order": {"agree": 0, "disagree": 0, "too_close_to_tell": 1}, "mean_difference": 0.02, "mean_absolute_difference_as_percent_of_the_mean_size": 5.2, "mean_absolute_difference_in_changes_between_members_as_percent_of_their_mean_size": null}}}, {"quantity": "the energy to take off SiX₂(g), in eV", "methods_and_checks": ["r²SCAN+rVV10. Each value is one local removal from the lowest structure that a search found, with ligands from within 5 Å. What stays behind was only relaxed, so a value is an upper bound, and can jump by several eV between members with the atom that was within reach and how well its hole heals. All the methods share those structures, so their agreement doesn't make such a jump a trend in etching. None has been checked against a measurement. RPBE, rev-vdW-DF2 and HSE06 are single points on the r²SCAN+rVV10 structures and lattice, and of those only rev-vdW-DF2 has dispersion. The cell keeps the untreated lattice, so a modified layer can be strained. Energies have no zero-point, thermal or spin–orbit terms, and none is a barrier."], "members": [{"member": "F", "note": "Bonds cut: 1 Si–Si and 1 Si–F. It had 2 of its 2 ligands already.", "r²SCAN+rVV10": 2.2, "RPBE": 1.42, "rev-vdW-DF2": 1.79, "HSE06": 1.85}, {"member": "Cl", "note": "Bonds cut: 1 Si–Si and 1 Si–H. It had 2 of its 2 ligands already.", "r²SCAN+rVV10": 2.09, "RPBE": 1.24, "rev-vdW-DF2": 1.8, "HSE06": 1.65}], "agreement": {"margin": 0.03, "all methods": {"on_each_member's_sign": {"agree": 2, "disagree": 0}, "on_each_pair's_order": {"agree": 0, "disagree": 0, "too_close_to_tell": 1}}, "RPBE against r²SCAN+rVV10": {"on_each_member's_sign": {"agree": 2, "disagree": 0}, "on_each_pair's_order": {"agree": 1, "disagree": 0}, "mean_difference": -0.815, "mean_absolute_difference_as_percent_of_the_mean_size": 38.0, "mean_absolute_difference_in_changes_between_members_as_percent_of_their_mean_size": 63.6}, "rev-vdW-DF2 against r²SCAN+rVV10": {"on_each_member's_sign": {"agree": 2, "disagree": 0}, "on_each_pair's_order": {"agree": 0, "disagree": 0, "too_close_to_tell": 1}, "mean_difference": -0.35, "mean_absolute_difference_as_percent_of_the_mean_size": 16.3, "mean_absolute_difference_in_changes_between_members_as_percent_of_their_mean_size": 109.1}, "HSE06 against r²SCAN+rVV10": {"on_each_member's_sign": {"agree": 2, "disagree": 0}, "on_each_pair's_order": {"agree": 1, "disagree": 0}, "mean_difference": -0.395, "mean_absolute_difference_as_percent_of_the_mean_size": 18.4, "mean_absolute_difference_in_changes_between_members_as_percent_of_their_mean_size": 81.8}}}]}